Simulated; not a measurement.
{"formula": "P", "space_group": "P-1", "property": "band gap under pressure", "method": {"name": "r²SCAN+rVV10, from cells of slightly less and more volume with the shape and atoms relaxed, at 0 K", "program": "dft", "known_error": "In our tests of r²SCAN on nine mostly stiff crystals without moments, the gap's dE/d ln V was on average 1.0 eV from the measured one and its dE/dP 7 meV per GPa, though a soft crystal's error per GPa can be many times that."}, "notes": ["Its molecules, chains or layers are only weakly bound to one another, so the modulus, and any slope per GPa, is rough.", "The remaining notes are on the crystal's structure and ground state.", "The gap in r²SCAN+rVV10 is typically 20 to 30% too narrow, by our tests."], "structure": {"cell": {"a": 7.134, "b": 11.683, "c": 12.378, "alpha": 105.02, "beta": 107.14, "gamma": 96.34}, "sites": [["P", "2i", 0.0043, 0.4297, 0.3366], ["P", "2i", 0.0362, 0.9495, 0.4209], ["P", "2i", 0.0379, 0.1029, 0.3457], ["P", "2i", 0.0368, 0.4731, 0.7955], ["P", "2i", 0.0466, 0.9887, 0.8462], ["P", "2i", 0.0823, 0.4172, 0.0657], ["P", "2i", 0.1193, 0.8342, 0.9081], ["P", "2i", 0.1811, 0.27, 0.1345], ["P", "2i", 0.2306, 0.6586, 0.3328], ["P", "2i", 0.2343, 0.8273, 0.6478], ["P", "2i", 0.2421, 0.7242, 0.7733], ["P", "2i", 0.2506, 0.1858, 0.6565], ["P", "2i", 0.2574, 0.7756, 0.2233], ["P", "2i", 0.2899, 0.3689, 0.3291], ["P", "2i", 0.298, 0.2406, 0.848], ["P", "2i", 0.3635, 0.0808, 0.9055], ["P", "2i", 0.3842, 0.6705, 0.089], ["P", "2i", 0.4038, 0.4989, 0.1291], ["P", "2i", 0.4628, 0.5449, 0.3249], ["P", "2i", 0.4889, 0.9736, 0.7724], ["P", "2i", 0.4891, 0.0824, 0.65]], "relaxed_in": "r²SCAN+rVV10", "starting_structure": "a calculated one from the Materials Project"}, "values": {"gap_slope_with_pressure_meV_per_GPa": -216, "gap_slope_with_log_volume_eV": 2.91, "least_direct_gap_slope_with_log_volume_eV": 2.96, "hydrostatic_bulk_modulus_GPa": 13.5}, "measured": ["Measured on P (red): bulk modulus 10.9 GPa (298 K).", "Measured on P (black, Cmce): bulk modulus 30.4 GPa (298 K, isothermal)."], "ground_state": {"method": "r²SCAN+rVV10", "program": "dft", "energy_above_hull_meV_per_atom": 0, "band_gap_eV": 1.82, "magnetic_order": "none"}, "notes_on_the_results": {"notes": ["With 2% less and more volume (steps of 0.02 in ln V), and the shape and atoms relaxed, the pressure changes by +0.29 and −0.25 GPa, which is a bulk modulus of 13.5 GPa. Each 1% of volume changes a by 0.42%, b by 0.24% and c by 0.30%, and the angles too.", "The r²SCAN+rVV10 gap changes by −59 meV when squeezed and by +57 meV when stretched, so dE/d ln V is 2.91 eV and dE/dP is −216.4 meV per GPa.", "The least direct gap changes by −61 meV when squeezed and by +57 meV when stretched, so its dE/d ln V is 2.96 eV and its dE/dP is −220.1 meV per GPa."]}, "run_times": {"this_property": ["r²SCAN+rVV10 relaxation in a fixed cell, 11 runs (42 atoms, 48 k-points): from 68 s (3 steps) to 13 min (12 steps) on 16 vCPUs, summing to 76 min.", "r²SCAN+rVV10 single point with band energies, 3 runs (42 atoms, 12 k-points): from 42 s (bands at 30 k-points) to 64 s (bands at 54 k-points) on 16 vCPUs, summing to 2.6 min.", "Together these used 21 vCPU-hours."]}}